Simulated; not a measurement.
{"formula": "Ca4CeNp3N8", "space_group": "R-3m", "property": "magnetic ground state among collinear orders", "method": {"name": "r²SCAN", "program": "dft", "known_error": "On compounds of Ce, Yb and the actinides in our tests, it told rightly whether a magnet has a net moment or is an antiferromagnet in 29 of 41, and gave moments to 30 of 43 that have no magnetic order."}, "notes": ["The moments are spins alone, and a site's is that within a sphere whose radius is about 0.4 of its atom's shortest bond.", "A label such as N1 counts that element's sites, in the structure's order.", "The values with spin–orbit coupling rest on a further run, with no atom moved and the spins started along c. All the others leave it out. A small change in an actinide's spin doesn't show that the coupling matters little.", "The polarisation is averaged over about 0.1 eV.", "r²SCAN leaves the 4f electron of trivalent Ce at the Fermi level, which can make an insulator a metal. A partly filled 4f shell has several states in r²SCAN, and a calculation can end in one that is up to 0.1 eV per atom above the lowest.", "A partly filled 5f shell has several states in r²SCAN, and a calculation can end in one that is up to 0.1 eV per atom above the lowest, with another gap and another ranking of the magnetic orders. In our tests, r²SCAN's volumes for metals with moments on uranium, plutonium or americium ran from 6% too small to 15% too large.", "The moments on neptunium are the spins alone, without the orbital moment, which opposes the spin and is usually as large or larger. The real moments on neptunium, and their order, may be quite different, and in many such metals they vanish.", "r²SCAN can give a metal moments that are too large, or that the real one lacks, and can choose the wrong order."], "caution": "Some of these results are doubtful; see the notes after them.", "values": {"magnetic_order": "ferromagnetic", "kind_of_order_is_decided_in_this_method": false, "net_moment_μB_per_formula_unit": 9.0, "magnetisation_T": 0.43, "site_moments_μB": {"Ce": 0.28, "Np": 2.6, "N1": -0.12, "N2": -0.09}, "spin_polarisation_at_fermi_level_percent": 100, "whole_band_gap_of_the_insulating_spin_eV": 2.02, "with_spin_orbit": {"sizes_of_spin_moments_μB": {"Ce": 0.28, "Np": 2.44}, "net_spin_moment_μB_per_formula_unit": 8.57}, "without_it_on_the_same_k_points": {"sizes_of_spin_moments_μB": {"Ce": 0.28, "Np": 2.6}, "net_spin_moment_μB_per_formula_unit": 9.0}, "list_of_orders": [{"order": "parallel spins", "energy_meV_per_magnetic_atom": 0}, {"order": "spins opposed in none of the Np–Np pairs at 3.52 Å and all at 6.05 Å", "energy_meV_per_magnetic_atom": 0.6}, {"order": "spins opposed in 1/3 of the Np–Np pairs at 3.52 Å and 1/3 at 6.05 Å", "energy_meV_per_magnetic_atom": 29}, {"order": "spins opposed in 1/3 of the Np–Np pairs at 3.52 Å and 2/3 at 6.05 Å", "energy_meV_per_magnetic_atom": 36}]}, "structure": {"cell": {"a": 7.047, "c": 17.1}, "sites": [["Ca", "3a", 0, 0, 0], ["Ca", "9e", 0.5, 0, 0], ["Ce", "3b", 0, 0, 0.5], ["Np", "9d", 0.5, 0, 0.5], ["N", "6c", 0, 0, 0.2396], ["N", "18h", 0.1632, 0.8368, 0.0933]], "relaxed_in": "r²SCAN", "starting_structure": "a calculated one from the Alexandria database"}, "ground_state": {"method": "r²SCAN", "program": "dft", "energy_above_hull_meV_per_atom": 3}, "notes_on_the_results": {"notes": ["By their coarse meshes of k-points, the list's energies can be several meV off.", "The magnetic order is undecided, since the lowest states are too close to rank with confidence. One of them has opposed spins and no net moment, and the values are for another.", "This is the lowest state found from ten collinear starts. The list's distances and energies, per Np, are from rougher runs with fewer k-points, on the structure relaxed from parallel spins. With the full k-points, and relaxed only where that promised a gain, the best other state lies 0.6 meV per Np higher. The gap depends on the order: in r²SCAN and on the same k-points, another state, with opposed spins and no net moment, has a gap of 0.23 eV. The list leaves out further states, from +36 up.", "It is a half-metal, with its gap in the minority spin. DFT can miss strong correlation in the 5f bands of neptunium, so the real states at the Fermi level may be quite different.", "The ground state's bands, in r²SCAN, touch or overlap only slightly, and that functional can close a real gap."]}}